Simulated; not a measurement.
{"formula": "Cs3(B12H12)Br", "space_group": "R-3m", "property": "Seebeck coefficient against doping and temperature", "of": {"carriers": "holes"}, "method": {"name": "Boltzmann equation at a constant relaxation time, on r²SCAN's bands with spin–orbit coupling", "program": "The DFT code and BoltzTraP2 26.3.1", "known_error": "In our only tests with gaps over 1 eV in r²SCAN, on three oxides and TiCoSb, whose gaps reach 2.2 eV, it fell short of all 14 measured coefficients, typically by a third."}, "notes": ["BoltzTraP2 interpolated the bands from 94 k-points that symmetry leaves distinct, and misses further points near the edges by about 1 meV.", "Each mass is that of one parabolic band with as many holes and the same conductivity or Seebeck coefficient.", "The values without an axis are for grains of all orientations side by side.", "While one sign of carrier conducts, the coefficient depends on how the relaxation time changes with energy, and not on its length. The second set of values has scattering in proportion to the density of states, which in doped crystals missed measurements by more, nearly always falling short, and sometimes had the wrong sign.", "The highest power factor is sought among the dopings of 10¹⁷ to 10²¹ per cm³ that give the coefficient the carriers' own sign, and leave the Fermi level within 0.5 eV of the gap.", "Doping only moves the Fermi level in the static crystal's bands, which is crude at 10²¹ per cm³. Phonon drag and polarons are left out, and whether the crystal can be so doped or so heated isn't calculated.", "The remaining notes are on the crystal's structure and ground state.", "The gap in r²SCAN is typically 20 to 30% too narrow, by our tests."], "structure": {"cell": {"a": 10.498, "c": 11.839}, "sites": [["Cs", "9d", 0.5, 0, 0.5], ["B", "18h", 0.0564, 0.9436, 0.3866], ["B", "18h", 0.0912, 0.9088, 0.5269], ["H", "18h", 0.0966, 0.9034, 0.3067], ["H", "18h", 0.1559, 0.8441, 0.5469], ["Br", "3a", 0, 0, 0]], "relaxed_in": "r²SCAN", "starting_structure": "a calculated one from the Materials Project"}, "values": {"net_doping_per_cm3": [1e+18, 1e+19, 1e+20, 1e+21], "seebeck_coefficient_microvolt_per_K": {"300 K": [713, 515, 317, 125], "600 K": [764, 565, 367, 166], "900 K": [783, 585, 386, 183]}, "seebeck_coefficient_with_scattering_by_density_of_states_microvolt_per_K": {"300 K": [688, 490, 294, 115], "600 K": [757, 559, 361, 166], "900 K": [784, 585, 387, 187]}, "seebeck_coefficient_by_axis_microvolt_per_K": {"a": {"300 K": [711, 513, 315, 123], "600 K": [762, 564, 365, 165], "900 K": [782, 584, 385, 183]}, "c": {"300 K": [719, 520, 323, 132], "600 K": [768, 570, 371, 170], "900 K": [785, 586, 388, 184]}}, "conductivity_over_relaxation_time_1e18_per_ohm_m_s": {"300 K": [0.0088, 0.088, 0.87, 7.6], "600 K": [0.0066, 0.066, 0.66, 6.0], "900 K": [0.0053, 0.053, 0.53, 4.8]}, "conductivity_over_relaxation_time_by_axis_1e18_per_ohm_m_s": {"a": {"300 K": [0.0097, 0.096, 0.95, 8.2], "600 K": [0.0071, 0.071, 0.71, 6.4], "900 K": [0.0057, 0.057, 0.56, 5.1]}, "c": {"300 K": [0.0072, 0.072, 0.71, 6.3], "600 K": [0.0056, 0.056, 0.56, 5.2], "900 K": [0.0046, 0.046, 0.45, 4.2]}}, "fermi_level_below_the_valence_band_top_eV": {"300 K": [-0.16, -0.1, -0.04, 0.04], "600 K": [-0.37, -0.25, -0.13, 0.01], "900 K": [-0.59, -0.41, -0.23, -0.04]}, "conductivity_mass_in_electron_masses": {"300 K": [3.2, 3.2, 3.2, 3.7], "600 K": [4.2, 4.2, 4.3, 4.7], "900 K": [5.3, 5.3, 5.4, 5.8]}, "seebeck_mass_in_electron_masses": {"300 K": [5.5, 5.5, 5.4, 4.8], "600 K": [4.1, 4.1, 4.0, 3.6], "900 K": [3.1, 3.1, 3.1, 2.8]}, "highest_power_factor_over_relaxation_time_1e10_W_per_m_K2_s": {"300 K": 13, "600 K": 17, "900 K": 16}, "doping_at_that_power_factor_per_cm3": {"300 K": 5e+20, "600 K": 8e+20, "900 K": 9e+20}, "seebeck_coefficient_at_that_power_factor_microvolt_per_K": {"300 K": 178, "600 K": 190, "900 K": 197}, "gap_of_these_bands_eV": 5.27}, "ground_state": {"method": "r²SCAN", "program": "dft", "energy_above_hull_meV_per_atom": 0, "magnetic_order": "none"}, "notes_on_the_results": {"notes": ["The bands have a gap of 5.27 eV, against a gap of 5.40 eV without spin–orbit coupling.", "Within 0.3 eV of their top, the valence bands have maxima at the zone-boundary point k = (0.5, 0, 0.5) (one valley) and at Γ (one valley, 0.03 eV lower). Here k is in the reciprocal axes of the conventional cell. Valleys with a barrier of under 15 meV between them count as one."]}, "run_times": {"this_property": ["r²SCAN+SOC single point with band energies, 3 runs (28 atoms, 32 k-points): from 11 s (bands at 12 k-points) to 33 s (bands at 95 k-points) on 16 vCPUs (AMD EPYC), summing to 57 s.", "BoltzTraP2, band interpolation and Boltzmann transport (28 atoms, 16 bands, 94 irreducible k-points): 5 s on 4 vCPUs (AMD EPYC).", "BoltzTraP2, band interpolation and search for valleys (28 atoms, 16 bands, 94 irreducible k-points): 2 s on 4 vCPUs (AMD EPYC).", "Together these used 16 vCPU-minutes."]}}